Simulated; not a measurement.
{"formula": "CrSnSe2", "space_group": "P2_1/m", "property": "Bader charges", "method": {"name": "r²SCAN+rVV10, with Bader's analysis of the density", "program": "our DFT code", "known_error": "In our tests on over 100 crystals, our DFT code's and VASP's mean charges of an element differed by 0.01 e in the median, and by about 0.3 e at most, in perchlorates, where our DFT code's match a calculation with all the electrons."}, "notes": ["A Bader charge is not an oxidation state: in a salt it's usually smaller, and in an alloy it also counts how the atoms share the space.", "Our own script averages the atoms' charges, and gives any maximum of the density on a bond between two like atoms of a non-metal or metalloid to those atoms.", "Electrons between the atoms, as in an electride, count as an atom's unless the density has a maximum there.", "The values leave out spin–orbit coupling.", "The remaining notes are on the crystal's structure and ground state.", "Without a U, r²SCAN+rVV10 can turn an insulating sulfide or selenide with moments into a metal, as r²SCAN did GaV₄S₈ in our tests, though most such metals had no gap in HSE06 either.", "r²SCAN+rVV10 can give a metal moments that are too large, or that the real one lacks, and can choose the wrong order."], "caution": "The crystal's structure or ground state is in some doubt; see the notes after the results.", "structure": {"cell": {"a": 6.037, "b": 3.571, "c": 8.88, "beta": 102.88}, "sites": [["Cr", "2e", 0.2409, 0.25, 0.0016], ["Sn", "2e", 0.7416, 0.25, 0.4943], ["Se", "2e", 0.639, 0.25, 0.1594], ["Se", "2e", 0.856, 0.25, 0.8289]], "relaxed_in": "r²SCAN+rVV10", "starting_structure": "a calculated one from the Alexandria database"}, "values": {"mean_charges_e": {"Cr": 1.23, "Sn": 0.4, "Se": -0.81}, "mean_basin_volumes_Å3": {"Cr": 10.1, "Sn": 30.7, "Se": 26.2}}, "ground_state": {"method": "r²SCAN+rVV10", "program": "our DFT code", "energy_above_hull_meV_per_atom": 75, "magnetic_order": "antiferromagnetic"}, "notes_on_the_results": {"notes": ["The remaining notes are on the crystal's structure and ground state.", "The crystal's relaxation began in space group P3m1 with 4 atoms in the primitive cell, and didn't keep that symmetry.", "The pattern of the opposed spins is in doubt, since the order that was lowest in rougher runs seems to lack a change of structure by which the ground state gained.", "Against the structure on which the magnetic orders were first compared, the lowest one's relaxation strains the crystal by up to 13.2% and shifts atoms by up to 0.82 Å."]}, "run_times": {"this_property": ["Our DFT code, r²SCAN+rVV10 single point with Bader charges (16 atoms, 864 k-points, spin-polarised): 4.3 min on 16 vCPUs (Intel Xeon)."]}}